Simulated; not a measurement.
{"formula": "MgCoCr4O8", "space_group": "F-43m", "property": "piezoelectric response", "method": {"name": "r²SCAN+U (U = 2.3 eV on Co and 1 eV on Cr), from the Berry phases and stresses of strained cells, the Born charges and the vibrations at Γ, at 0 K, with those charges from Berry phases, and with the electronic permittivity in HSE06, in its magnetic order and averaged over that order's domains", "program": "dft", "known_error": "In our tests of r²SCAN on three crystals like wurtzite, d₃₃ was 2 to 20% from the measured one, and a soft crystal's coefficients, or those whose electrons' and atoms' parts largely cancel, can be much further off; none of those tests was on a magnet."}, "notes": ["Perturbation theory here doesn't take r²SCAN with spin, so the electronic permittivity, on which k² and g rest in part, is HSE06's. In our tests HSE06's electronic permittivity was 5% below the measured one in MnO, and 7 to 25% below PBEsol+U's in four oxides.", "The coefficients are the independent ones of one structural domain, in Voigt's notation, with x along a and y in the plane of a and b. e is for a held strain, and d for a free crystal. Both change sign in the inverted crystal.", "The remaining notes are on the crystal's structure and ground state.", "In our tests on oxides, the gap in r²SCAN with a U missed measured ones by 0.5 eV on average, and was about as often too wide as too narrow.", "r²SCAN+U can choose the wrong magnetic order, or give one to a crystal that really has none."], "caution": "The crystal's structure or ground state is in some doubt; see the notes after the results.", "structure": {"cell": {"a": 8.347}, "sites": [["Mg", "4a", 0, 0, 0], ["Co", "4c", 0.25, 0.25, 0.25], ["Cr", "16e", 0.6254, 0.6254, 0.6254], ["O", "16e", 0.3866, 0.3866, 0.3866], ["O", "16e", 0.864, 0.864, 0.864]], "relaxed_in": "r²SCAN+U (U = 2.3 eV on Co and 1 eV on Cr)", "starting_structure": "a calculated one, made by putting other elements into a structure from the Materials Project or the Crystallography Open Database and relaxing it with the learned potential PET-OMat"}, "values": {"largest_longitudinal_e_C_per_m2": 0.15, "largest_longitudinal_d_pC_per_N": 0.8, "largest_shear_d_pC_per_N": 1.4, "size_of_hydrostatic_d_pC_per_N": 0.0, "largest_longitudinal_g_mV_m_per_N": 9.9, "largest_thickness_coupling_k2_percent": 0.1, "largest_shear_thickness_coupling_k2_percent": 0.2, "largest_clamped_film_e31f_C_per_m2": 0.14, "largest_harvesting_figure_GPa": 0.24, "e_C_per_m2": {"e14": -0.13}, "d_pC_per_N": {"d14": -1.4}, "elastic_constants_GPa": {"C11": 265, "C12": 157, "C44": 95.9}}, "ground_state": {"method": "r²SCAN+U", "program": "dft", "energy_above_hull_meV_per_atom": 1, "magnetic_order": "antiferromagnetic"}, "notes_on_the_results": {"notes": ["The longitudinal e is largest in size along [111], at −0.15 C/m². Of that, −0.11 comes from the electrons with the atoms held, and −0.04 from the atoms' shifts.", "A plate's most nearly longitudinal thickness vibration has a coupling k² of up to 0.1%, with the plate's normal along [111]. Along it, the static permittivity with the cell held is 9.1, and the stiffness against stretching is 321 GPa. A shear thickness vibration's k² is up to 0.2%, with the normal along [110]. Its motion is along (x, y, z) = (0.00, 0.00, 1.00), with an e of 0.13 C/m² in size and a stiffness at zero field of 95.9 GPa. The static permittivity along that normal is 9.1.", "In a film that its substrate holds in the plane, the transverse coefficient e₃₁,f, which is the charge on its faces for a stretch in the plane, is up to 0.14 C/m² in size, with the film's normal along (x, y, z) = (0.55, 0.55, 0.64). With that normal, e₃₁,f is +0.14 C/m² for a stretch along (x, y, z) = (0.71, −0.71, 0.00), against +0.13 for one across that. Of the +0.14, +0.10 comes from the electrons with the atoms held, and +0.04 from the atoms' shifts. The harvesting figure e₃₁,f²/ε is up to 0.24 GPa, with the normal along (x, y, z) = (0.55, 0.55, 0.64), where the film's relative permittivity is 9.1.", "In size, the largest longitudinal d is 0.8 pC/N, along [111]. The largest voltage coefficient g of a plate with electrodes on its faces, which is d over the free crystal's permittivity, both along its normal, is 9.9 mV m/N, along [111]. The largest shear coefficient of any cut is 1.4 pC/N in size, with the field along [001], and the shear in the plane normal to the field. The crystal isn't polar, so an equal pressure on all sides gives no polarisation.", "For comparison, the crystal was relaxed again and calculated wholly in PBEsol, with a U of 3.32 eV on Co and 2.8 eV on Cr. Its volume there is 0.6% smaller. Its gap on the k-mesh is then 2.51 eV. That gives a largest longitudinal e of 0.23 C/m² and d of 1.2 pC/N. That relaxation, and any run in PBEsol with phonons or Berry phases, count in this record's times, but not in its values.", "The remaining notes are on the crystal's structure and ground state.", "In rougher runs, whose k-points may differ, another magnetic order lies only 0.5 meV per Co or Cr atom above the one that is given, and has a gap in r²SCAN+U that is about 0.3 eV narrower.", "In its magnetic order, a distortion strains the crystal by up to 0.5% and shifts atoms by up to 0.02 Å, which is averaged out in the structure that is given."]}, "run_times": {"this_property": ["r²SCAN+U finite-difference Γ-point phonons with their ground state (28 atoms, 32 k-points, spin-polarised): 26 min on 16 vCPUs (Intel Xeon).", "r²SCAN+U single point with Berry-phase polarisation, 60 runs (28 atoms, spin-polarised): from 22 s to 86 s (both of those: 48 k-points) on 16 vCPUs (Intel Xeon), summing to 46 min.", "HSE06 single point (28 atoms, 15 k-points, spin-polarised): 4.1 min on 16 vCPUs (Intel Xeon).", "HSE06 DFPT permittivity and Born charges with their ground state (28 atoms, 15 k-points, further k-points of its own for the field's response, spin-polarised): 4.6 min on 32 vCPUs (Intel Xeon).", "PBEsol+U single point, 2 runs (28 atoms, 32 k-points, spin-polarised): 39 to 65 s each on 4 vCPUs (Intel Xeon).", "PBEsol+U single point (28 atoms, 192 k-points, spin-polarised): 47 s on 16 vCPUs (Intel Xeon).", "PBEsol+U search for the lowest filling of the orbitals (28 atoms, 15 k-points, spin-polarised, light settings): 2.1 min on 4 vCPUs (Intel Xeon).", "PBEsol+U relaxation (28 atoms, 32 k-points, spin-polarised, 5 steps): 29 s on 16 vCPUs (Intel Xeon).", "PBEsol+U single point with band energies, 3 runs (28 atoms, 192 k-points, spin-polarised): from 61 s (bands at 33 k-points) to 81 s (bands at 43 k-points) on 16 vCPUs (Intel Xeon), summing to 3.7 min.", "PBEsol+U DFPT Γ-point phonons, permittivity and Born charges with their ground state (28 atoms, 64 k-points, further k-points of its own for the field's response, spin-polarised): 5.9 min on 16 vCPUs (Intel Xeon).", "PBEsol+U single point with Berry-phase polarisation, 9 runs (28 atoms, 75 k-points, spin-polarised): 20 to 50 s each on 16 vCPUs (Intel Xeon), summing to 5.0 min.", "Together these used 27 vCPU-hours."]}}